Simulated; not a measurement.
{"formula": "Cr2Mo3O12", "space_group": "Pbcn", "property": "band gap and magnetic moments under pressure", "method": {"name": "r²SCAN+U (U = 1 eV on Cr and 2.7 eV on Mo), from cells of slightly less and more volume with the shape and atoms relaxed, at 0 K", "program": "dft", "known_error": "In our tests of r²SCAN on nine mostly stiff crystals without moments, the gap's dE/d ln V was on average 1.0 eV from the measured one and its dE/dP 7 meV per GPa, though a soft crystal's error per GPa can be many times that, and those tests say nothing of a magnet's slopes."}, "notes": ["The remaining notes are on the crystal's structure and ground state.", "In our tests on oxides, the gap in r²SCAN with a U missed measured ones by 0.5 eV on average, and was about as often too wide as too narrow.", "r²SCAN+U can choose the wrong magnetic order, or give one to a crystal that really has none."], "structure": {"cell": {"a": 12.721, "b": 9.224, "c": 9.3}, "sites": [["Cr", "8d", 0.1192, 0.2501, 0.0367], ["Mo", "4c", 0, 0.5233, 0.25], ["Mo", "8d", 0.1457, 0.1, 0.3779], ["O", "8d", 0.0223, 0.1759, 0.4192], ["O", "8d", 0.0604, 0.3688, 0.8822], ["O", "8d", 0.0969, 0.4112, 0.1719], ["O", "8d", 0.1412, 0.0895, 0.9032], ["O", "8d", 0.1755, 0.1331, 0.1953], ["O", "8d", 0.2411, 0.1771, 0.4917]], "relaxed_in": "r²SCAN+U (U = 1 eV on Cr and 2.7 eV on Mo)", "starting_structure": "a calculated one from the Materials Project"}, "values": {"gap_slope_with_pressure_meV_per_GPa": -54.6, "gap_slope_with_log_volume_eV": 2.17, "least_direct_gap_slope_with_log_volume_eV": 1.76, "log_moment_slope_with_log_volume": 0.05, "hydrostatic_bulk_modulus_GPa": 39.7}, "measured": ["Measured on Cr2Mo3O12 (monoclinic P2_1/a (alpha), P21/c): bulk modulus 28.7 GPa (high-pressure synchrotron powder XRD)."], "ground_state": {"method": "r²SCAN+U", "program": "dft", "energy_above_hull_meV_per_atom": 0, "band_gap_eV": 2.93, "magnetic_order": "antiferromagnetic"}, "notes_on_the_results": {"notes": ["With 2% less and more volume (steps of 0.02 in ln V), and the shape and atoms relaxed, in the same magnetic order, the pressure changes by +0.75 and −0.84 GPa, which is a bulk modulus of 39.7 GPa. Each 1% of volume changes a by 0.55%, b by 0.19% and c by 0.27%.", "The r²SCAN+U gap changes by −43 meV when squeezed and by +44 meV when stretched, so dE/d ln V is 2.17 eV and dE/dP is −54.6 meV per GPa.", "The least direct gap changes by −35 meV when squeezed and by +35 meV when stretched, so its dE/d ln V is 1.76 eV and its dE/dP is −44.3 meV per GPa.", "The integral of the spin density's size, which is 0.36 μB per atom, changes by −0.09% when squeezed and by +0.12% when stretched, so d ln m/d ln V is 0.05."]}, "run_times": {"this_property": ["r²SCAN+U relaxation in a fixed cell, 6 runs (68 atoms, 36 k-points, spin-polarised): from 3.3 min to 4.8 min (both of those: 5 steps) on 16 vCPUs (AMD EPYC), summing to 25 min.", "r²SCAN+U single point with band energies, 3 runs (68 atoms, 36 k-points, spin-polarised): from 2.1 min (bands at 21 k-points) to 2.8 min (bands at 22 k-points) on 16 vCPUs (AMD EPYC), summing to 7.4 min.", "Together these used 8.6 vCPU-hours."]}}